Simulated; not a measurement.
{"formula": "WO(AsO4)", "space_group": "C2/c", "property": "band gap and magnetic moments under pressure", "method": {"name": "r²SCAN+U (U = 3 eV on W), from cells of slightly less and more volume with the shape and atoms relaxed, at 0 K", "program": "dft", "known_error": "In our tests of r²SCAN on nine mostly stiff crystals without moments, the gap's dE/d ln V was on average 1.0 eV from the measured one and its dE/dP 7 meV per GPa, though a soft crystal's error per GPa can be many times that, and those tests say nothing of a magnet's slopes."}, "notes": ["The slopes leave out spin–orbit coupling, which can change them.", "The remaining notes are on the crystal's structure and ground state.", "The gap in r²SCAN+U may be too narrow, but a U on Mo or W can also open a gap in a crystal that is really a metal.", "The magnetic orders were compared without spin–orbit coupling, which is strong on W, and can change which is lowest.", "r²SCAN+U can choose the wrong magnetic order, or give one to a crystal that really has none.", "A U can give moments to a compound with one d electron that really has none, as it does the metal SrVO₃, and VO₂, whose ions really pair."], "caution": "Some of these results are doubtful; see the notes after them.", "structure": {"cell": {"a": 7.655, "b": 7.488, "c": 7.416, "beta": 120.37}, "sites": [["W", "4a", 0, 0, 0], ["As", "4e", 0, 0.3862, 0.25], ["O", "4e", 0, 0.9478, 0.25], ["O", "8f", 0.0261, 0.259, 0.4499], ["O", "8f", 0.1996, 0.4749, 0.8403]], "relaxed_in": "r²SCAN+U (U = 3 eV on W)", "starting_structure": "a calculated one from the Alexandria database"}, "values": {"gap_slope_with_pressure_meV_per_GPa": 14.7, "gap_slope_with_log_volume_eV": -0.74, "least_direct_gap_slope_with_log_volume_eV": -1.0, "log_moment_slope_with_log_volume": 0.15, "hydrostatic_bulk_modulus_GPa": 50.5}, "ground_state": {"method": "r²SCAN+U", "program": "dft", "energy_above_hull_meV_per_atom": 88, "band_gap_eV": 1.25, "band_gap_with_spin_orbit_eV": 1.2, "magnetic_order": "antiferromagnetic"}, "notes_on_the_results": {"notes": ["With 2% less and more volume (steps of 0.02 in ln V), and the shape and atoms relaxed, in the same magnetic order, the pressure changes by +1.04 and −0.98 GPa, which is a bulk modulus of 50.5 GPa. Each 1% of volume changes a by 0.02%, b by 0.91% and c by 0.05%, and the angles too.", "The r²SCAN+U gap changes by +15 meV when squeezed and by −15 meV when stretched, so dE/d ln V is −0.74 eV and dE/dP is 14.7 meV per GPa.", "The least direct gap changes by +19 meV when squeezed and by −21 meV when stretched, so its dE/d ln V is −1.00 eV and its dE/dP is 19.8 meV per GPa.", "The integral of the spin density's size, which is 0.15 μB per atom, changes by −0.29% when squeezed and by +0.29% when stretched, so d ln m/d ln V is 0.15.", "A slope of under 1 eV in the volume is within the method's error, so even its sign is unsure."]}, "run_times": {"this_property": ["r²SCAN+U relaxation in a fixed cell, 7 runs (14 atoms, 200 k-points, spin-polarised): from 31 s to 64 s (both of those: 5 steps) on 16 vCPUs, summing to 5.3 min.", "r²SCAN+U single point with band energies, 3 runs (14 atoms, 200 k-points, spin-polarised): from 16 s (bands at 103 k-points) to 35 s (bands at 72 k-points) on 16 vCPUs (AMD EPYC), summing to 75 s.", "Together these used 1.8 vCPU-hours."]}}